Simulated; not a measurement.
{"formula": "LaCo6Sn4", "space_group": "P-6m2", "property": "electric field gradients and quadrupole couplings", "method": {"name": "r²SCAN", "program": "dft", "known_error": "In our tests on 74 crystals, none a known magnet or with a U, 83 quadrupole couplings lay typically 10% from the measured ones, but small ones can be far off, and in four salts with nearly degenerate d orbitals Fe's Mössbauer splittings were mostly 1.6 to 3 times too large."}, "notes": ["The gradients are for atoms at rest. Vzz is the tensor's principal value of largest size. A coupling is the size of eQVzz/h, for the isotope's tabulated quadrupole moment Q (Stone, IAEA, INDC(NDS)-0833, 2021). A site's number counts its element's sites in the structure's order.", "Spin–orbit coupling is left out, which can move the gradients at and beside Sn. In our tests it moved some heavy elements' by next to nothing, and Bi's in Bi₂Se₃ by over half.", "The gradients are those of the magnetic state, whose order, uneven filling of the orbitals or slight distortion can give a site a gradient or an asymmetry that the structure's symmetry forbids. Where it makes a site's atoms differ, the largest is given. An NQR line leaves out the hyperfine field of that order, which would split it.", "The remaining notes are on the crystal's structure and ground state.", "r²SCAN puts the magnetic metals Cr, Fe and Co too low in energy beside many of their compounds, so one that has been made can seem unstable, most of all where that element is among its competing phases. r²SCAN puts grey tin, the reference for Sn, about 0.1 eV per atom too far below white tin, the metal (against the real difference in Mehl et al., arXiv:2010.07168). So a metal's formation energy can be about 0.1 eV too high for each Sn atom, as our fit to measured intermetallics also finds, with a wide scatter. That changes its energy above the hull only where elemental Sn is a competing phase.", "r²SCAN can give a metal moments that are too large, or that the real one lacks, and can choose the wrong order."], "caution": "Some of these results are doubtful; see the notes after them.", "structure": {"cell": {"a": 7.189, "c": 4.337}, "sites": [["La", "1a", 0, 0, 0], ["Co", "3j", 0.5547, 0.4453, 0], ["Co", "3k", 0.2188, 0.7812, 0.5], ["Sn", "1c", "1/3", "2/3", 0], ["Sn", "3k", 0.8122, 0.1878, 0.5]], "relaxed_in": "r²SCAN", "starting_structure": "a guess, made by putting other elements into a known structure and scaling its cell"}, "values": {"sites": {"La": {"Vzz_1e21_V_per_m2": -3.97, "asymmetry": 0.0, "isotope": "139La", "quadrupole_coupling_size_MHz": 19.8, "highest_NQR_line_MHz": 4.24}, "Co1": {"Vzz_1e21_V_per_m2": 1.79, "asymmetry": 0.39, "Vzz_axis": "along c", "isotope": "59Co", "quadrupole_coupling_size_MHz": 18.2, "highest_NQR_line_MHz": 3.83}, "Co2": {"Vzz_1e21_V_per_m2": -4.78, "asymmetry": 0.65, "Vzz_axis": "at right angles to c", "isotope": "59Co", "quadrupole_coupling_size_MHz": 48.5, "highest_NQR_line_MHz": 9.94}, "Sn1": {"Vzz_1e21_V_per_m2": -11.1, "asymmetry": 0.0}, "Sn2": {"Vzz_1e21_V_per_m2": 11.8, "asymmetry": 0.07}}}, "ground_state": {"method": "r²SCAN", "program": "dft", "energy_above_hull_meV_per_atom": 227, "magnetic_order": "ferromagnetic"}, "notes_on_the_results": {"notes": ["By Löwdin's projections, Co1's d orbitals hold 7.80 electrons, and dxy + dx²−y² − (dxz + dyz)/2 − dz² is −0.02, with z along the axis of Vzz; Co2's d orbitals hold 7.85 electrons, and dxy + dx²−y² − (dxz + dyz)/2 − dz² is 0.00, with z along the axis of Vzz. These counts move charge from anions to cations, so they compare only between sites with like neighbours, and to about 0.03 electron. A positive imbalance makes Vzz more positive, but uneven p orbitals, which aren't counted, often outweigh it.", "At La, Sn1 and Sn2, a coarser mesh of k-points may change the gradient by up to a quarter, or by 0.04 × 10²¹ V/m² where it is small."]}, "run_times": {"this_property": ["r²SCAN single point with electric field gradients, 2 runs (11 atoms, spin-polarised): 74 s (588 k-points) and 2.3 min (1,215 k-points) on 16 vCPUs (Intel Xeon).", "r²SCAN single point (11 atoms, 588 k-points, spin-polarised): 1.7 min on 16 vCPUs (Intel Xeon).", "Together these used 83 vCPU-minutes."]}}